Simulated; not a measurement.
{"formula": "Cs3Sb2I9", "space_group": "P6_3/mmc", "property": "orbital make-up of the electronic states", "method": {"name": "r²SCAN+rVV10, with Löwdin's projections of the states", "program": "our DFT code", "known_error": "In our tests on 61 crystals, our DFT code and VASP agreed within 0.05 eV on a centre and 1 point on a share nine times in ten, but another choice of orbitals often changes a share by 10 to 60% of itself, and typically moves a centre by 0.1 eV, or by 0.3 for an early metal's d and 0.7 for a metal's p."}, "notes": ["Our DFT code projects the states on free atoms' orbitals, made orthogonal by Löwdin's method, and our own script averages over energy, so counts and shares are approximate.", "A shell's centre is the mean energy of the middle 80% of its filled states, over all its element's atoms, and its marks are the means around their 10% and 90% points. Its count includes its share of the bonds, so a formally empty shell has one too.", "Energies are from the valence-band top, and states are counted down to −17 eV. A shell may have gaps between its marks, so its centre is a mean and needn't be a level. Weight in a distant band can pull a mark far out, and the centre too.", "The shares of the highest filled and the lowest empty state are means over any states that are degenerate with them. Those within 0.3 eV can differ, since a flatter band nearby can outweigh that state.", "The rest of the states lies in shells that aren't named, such as most elements' outer s, or in no orbital, as between the atoms. Most metals' empty p shells aren't projected on, so their neighbours' counts and shares take in part of that weight.", "The empty d shell of Cs isn't projected on, so the other atoms' shares take in part of that weight.", "These states are calculated without spin–orbit coupling, which would split Cs 5p, I 5p and Sb 5p.", "The remaining notes are on the crystal's structure and ground state.", "The gap of a halide in r²SCAN+rVV10 is typically 25 to 35% too narrow, by our tests.", "With spin–orbit coupling a gap in r²SCAN+rVV10 is usually too narrow, so it needn't be nearer the real one than the gap without."], "caution": "The crystal's structure or ground state is in some doubt; see the notes after the results.", "values": {"filled_shells": {"Cs 5p": {"electrons_per_atom": 6.0, "centre_eV": -8.14, "lower_mark_eV": -8.2, "upper_mark_eV": -8.1}, "Sb 5s": {"electrons_per_atom": 2.0, "centre_eV": -8.39, "lower_mark_eV": -12.8, "upper_mark_eV": -0.9}, "Sb 5p": {"electrons_per_atom": 2.4, "centre_eV": null, "lower_mark_eV": null, "upper_mark_eV": -2.6}, "I 5p": {"electrons_per_atom": 5.4, "centre_eV": -1.93, "lower_mark_eV": -3.8, "upper_mark_eV": -1.0}}, "shares_within_0.3_eV_of_the_valence_band_top_percent": {"I 5p": 81, "Sb 5s": 17, "Sb 5p": 1, "the rest": 1}, "shares_within_0.3_eV_of_the_conduction_band_bottom_percent": {"Sb 5p": 58, "I 5p": 29, "the rest": 12}, "shares_of_the_highest_filled_state_percent": {"I 5p": 81, "Sb 5s": 17, "the rest": 1}, "shares_of_the_lowest_empty_state_percent": {"Sb 5p": 56, "I 5p": 31, "Sb 5s": 1, "the rest": 13}}, "structure": {"cell": {"a": 8.324, "c": 20.872}, "sites": [["Cs", "2b", 0, 0, 0.25], ["Cs", "4f", "1/3", "2/3", 0.0791], ["Sb", "4f", "1/3", "2/3", 0.6559], ["I", "6h", 0.493, 0.986, 0.25], ["I", "12k", 0.1646, 0.3292, 0.5813]], "relaxed_in": "r²SCAN+rVV10", "starting_structure": "a calculated one from the Materials Project"}, "ground_state": {"method": "r²SCAN+rVV10", "program": "our DFT code", "energy_above_hull_meV_per_atom": 0, "magnetic_order": "none"}, "notes_on_the_results": {"notes": ["Part of Sb 5p lies far down, among the s bands, which pull its lower mark down to −10.6 eV, and can pull its centre too, which comes out at −4.25 eV, so neither is given as a value.", "The highest energy at which Cs 5p holds most of the states is −8.04 eV, and the next band begins 3.50 eV above that.", "The remaining notes are on the crystal's structure and ground state.", "The ground state's band edges weren't searched for again with spin–orbit coupling, so its gap with that may be too wide."]}, "run_times": {"this_property": ["Our DFT code, r²SCAN+rVV10 single point with density of states (28 atoms, 48 k-points, 192-point k-mesh for the density of states): 2.0 min on 16 vCPUs (Intel Xeon)."]}}